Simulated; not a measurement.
{"material": "amorphous Ge₁₂Ga₈Te₈₀", "family": "chalcogenide glasses", "design": {"Ge": 12, "As": 0, "Sb": 0, "Si": 0, "Ga": 8, "chalcogens": {"Te": 100}}, "nominal_atomic_percent": {"Ge": 12, "Ga": 8, "Te": 80.0}, "method": "A learned potential (a NEP fitted to r²SCAN-D3) cooled 16 melts of about 400 atoms from 1400 K at 0.5 K/ps in LAMMPS. The melts were cooled under 0.1 GPa, which was then released. The densities and neighbours are the potential's, at 300 K, over the 16 that stayed amorphous. The mean coordination counts an atom's neighbours, which lie within 1.18 times the sum of the covalent radii. The neighbours are counted in the same way. The rest are means over small cells, which the potential quenched faster. r²SCAN-D3 in the DFT code relaxed the atoms without spin, in a cell whose volume the potential had set, and HSE06 was run on the result. A gap lies between a cell's highest filled and lowest empty levels at Γ. The gap without tail states leaves about four orbitals per hundred atoms out of each band. The formation energy is from the elements' crystals, with no correction. The quench is many orders of magnitude faster than any real melt's, and the glass has no hydrogen or pores, so a deposited film may be denser or lighter. This composition may crystallise or unmix when it is really melted. In tests r²SCAN-D3 lowered the potential's resting cells by 20 to 75 meV/atom, so the potential's structures are approximate.", "check_against_measurements": {"summary": "This method's density was compared with 44 bulk chalcogenide glasses. It was 5% low on average and 12% low at worst, and a change between any two was off by 4.4% (root mean square). Between like glasses of one series it did no better than keeping the volume of an atom constant. The error follows the composition, for a reason that is unchecked. Ge–As–Se glasses with at most 25% Ge and at least 60% Se were 6 to 10% too light and GeS₂ 12%, while selenides with 33 to 40% Ge were within 2%, glasses with Ga within about 3%, and tellurides 0 to 5% too light. The number density is the same quantity over the known mean mass, so it has the same errors. No deposited film was compared, and nor was any gap, formation energy or coordination number.", "properties": {"density": {"bar": "met", "least_change_taken_as_resolved": "13%"}, "number density": {"bar": "met", "least_change_taken_as_resolved": "13%"}}}, "density_g_per_cm3": {"mean": 5.433, "standard_error": 0.005}, "atoms_per_nm3": {"mean": 28.115, "standard_error": 0.027}, "mean_coordination": {"mean": 2.635, "standard_error": 0.008}, "formation_energy_ev_per_atom": {"mean": 0.005, "standard_error": 0.004}, "r2scan_gap_ev": {"mean": 0.37, "standard_error": 0.043}, "r2scan_gap_without_tail_states_ev": {"mean": 0.911, "standard_error": 0.023}, "hse06_gap_ev": {"mean": 0.56, "standard_error": 0.066}, "hse06_gap_without_tail_states_ev": {"mean": 1.226, "standard_error": 0.033}, "each_glass_density_g_per_cm3": [5.436, 5.422, 5.432, 5.452, 5.395, 5.401, 5.431, 5.422, 5.46, 5.422, 5.46, 5.453, 5.409, 5.436, 5.459, 5.439], "neighbours": {"Ga": {"Ge": {"number": 0.002, "distance_angstrom": 2.466}, "Te": {"number": 3.998, "distance_angstrom": 2.648}}, "Ge": {"Ga": {"number": 0.001, "distance_angstrom": 2.466}, "Ge": {"number": 0.096, "distance_angstrom": 2.542}, "Te": {"number": 3.844, "distance_angstrom": 2.657}}, "Te": {"Ga": {"number": 0.4, "distance_angstrom": 2.648}, "Ge": {"number": 0.577, "distance_angstrom": 2.657}, "Te": {"number": 1.326, "distance_angstrom": 2.891}}}, "small_cells": {"asked": 6, "relaxed": 6, "with_hse06": 6, "whose_relaxation_ended_early": 0, "with_crystalline_order": 0}, "run_times": ["a learned potential's quench at 0.5 K/ps in LAMMPS, 4 melts to a run, 4 runs (400 atoms): 3,807 to 5,488 s each on 4 vCPUs (AMD EPYC, Intel Xeon).", "a learned potential's quench of 6 small cells in LAMMPS (80 atoms): 242 s on 4 vCPUs (AMD EPYC).", "r²SCAN-D3 relaxation, 6 runs (77 to 82 atoms): 330 to 809 s each on 16 vCPUs (AMD EPYC, Intel Xeon).", "r²SCAN-D3 single point, 6 runs (77 to 82 atoms): 9 to 23 s each on 16 vCPUs (AMD EPYC, Intel Xeon).", "HSE06 single point, 6 runs (77 to 82 atoms): 29 to 111 s each on 16 vCPUs (AMD EPYC, Intel Xeon)."]}